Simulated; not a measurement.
{"formula": "PoO2", "space_group": "Fm-3m", "property": "point defect", "of": {"defect": "Cl on O's site"}, "method": {"name": "HSE06 supercell at one k-point, with the atoms held where r²SCAN left them after a search in PBEsol, and corrected for its size", "program": "VASP 6.6.1, with our DFT code for the band gap and the permittivities, and pydefect 0.10.1 for the correction", "known_error": "Twenty donors' levels were 0.13 eV from measured ones on average, but the eight deeper than 0.1 eV were 0.3 off and the worst 1.2."}, "notes": ["Only the nearest neighbours are listed, so longer bonds may be left out.", "A shallow level's depth isn't the hybrid's own, since the model takes its mass and permittivity from the study in r²SCAN. In such a compound of Po, HSE06's gap may be too wide as well as too narrow, and the levels' depths err with it.", "The remaining notes are on the crystal's structure and ground state.", "A real form can lie above another if it is made at high pressure or temperature. DFT can also misrank two forms, as r²SCAN puts rutile above anatase, and hcp Co above bcc.", "Nearly all the compounds of Po from which the hull is built are copies of like elements' compounds, so a missing competing phase is likelier than usual.", "Without spin–orbit coupling, the gap in r²SCAN of a compound of Pb, Bi or Po can be far wider than the real one, as it is in PbTe and Bi₂Te₃.", "With spin–orbit coupling a gap in r²SCAN is usually too narrow, so it needn't be nearer the real one than the gap without."], "caution": "Some of these results are doubtful; see the notes after them.", "structure": {"cell": {"a": 5.453}, "sites": [["Po", "4a", 0, 0, 0], ["O", "8c", 0.25, 0.25, 0.25]], "relaxed_in": "r²SCAN", "starting_structure": "a measured one from the Crystallography Open Database"}, "values": {"host_band_gap_eV": 2.58, "stable_charges": [1, 0], "transition_levels": [{"charges": "+1/0", "above_valence_band_eV": 2.58, "below_conduction_band_eV": 0.0, "kind": "shallow donor"}]}, "ground_state": {"method": "r²SCAN", "program": "our DFT code", "energy_above_hull_meV_per_atom": 73, "magnetic_order": "none"}, "notes_on_the_results": {"notes": ["Charges from +1 to −1 were calculated, in a supercell of 60 atoms whose images lie 10.2 Å apart. There, at one mean-value k-point, away from Γ, VASP relaxed ten defect structures with PBEsol, and then, with r²SCAN, the best at each charge that the defect held. A relaxation stops, often at its first step in the second functional, once it is predicted to gain under 4 meV more in the first or 8 meV in the second, and that gain is counted. One that runs out of steps may have up to 50 meV left. The size correction (after Kumagai and Oba) uses a static permittivity of over 200.", "VASP then ran HSE06 on two of the defect's structures and on the perfect cell, with the atoms held. Those are the states that were stable in r²SCAN or might become so, and the hybrid hasn't tested any other charge. The valence-band top is the perfect cell's highest level, moved by r²SCAN's step from its k-point to the true top, and the gap of 2.6 eV is HSE06's by our DFT code. These values leave out spin–orbit coupling, which narrows the ground state's gap by 0.62 eV.", "As the Fermi level rises through the gap, the defect's charge goes from +1 to 0. (+1/0) is shallow: no deeper state of its electron was found, and a hydrogen-like model with a calculated band mass of 0.32 free-electron masses binds it by under 0.01 eV. No negative state was found to be stable in the gap.", "Counting from the valence-band top, the study from r²SCAN's energies, in the same gap, has (+1/0) shallow, under 0.01 eV from the conduction-band bottom by a hydrogen-like model.", "At a charge of +1, it has 4 Po at 2.68 Å and 6 O at 2.85 to 2.92 Å, where O had 4 Po at 2.36 Å and 6 O at 2.73 Å.", "In HSE06 some of the charge is in a band at a charge of 0, so that state is left out.", "At a charge of −1 the extra electrons spread widely from each of the search's usual starting structures that settled in PBEsol, whose conduction band lies too low. So four distorted starting structures were relaxed again at a k-point where that band lies 0.81 eV higher. None gave a settled structure with those electrons localised in the gap. A DX centre isn't ruled out.", "These further numbers aren't settled. A state at a charge of 0 isn't counted, since some of the charge is in a band. If it is counted, then by HSE06's own states, at +1 and 0, (+1/0) lies 0.75 eV inside the conduction band. The energy of so spread an electron depends on the cell. At its one k-point, the perfect crystal's lowest empty level lies 0.23 eV above the conduction-band bottom, and the electron gains up to 0.16 eV by exchange with itself.", "The remaining notes are on the crystal's structure and ground state.", "Its volume ends 9% smaller than in the measured structure from which it began, which is beyond the usual error.", "The crystal lies 73 meV per atom above another structure of this formula, one built by analogy with a form of TeO₂, in space group Pbca."]}, "run_times": {"this_property": ["Our DFT code, r²SCAN single point (3 atoms, 6×6×6 k-mesh): 2 s on 4 vCPUs (AMD EPYC).", "Our DFT code, HSE06 single point with band energies (3 atoms, 6×6×6 k-mesh, bands at 2 k-points): 9 s on 16 vCPUs (AMD EPYC).", "Our DFT code, r²SCAN single point with band energies (3 atoms, 432 k-points, bands at 4 k-points): 2 s on 4 vCPUs (AMD EPYC).", "Our DFT code, r²SCAN DFPT Γ-point phonons, permittivity and Born charges with their ground state (3 atoms, 6×6×6 k-mesh, 6×6×6 k-mesh for the field's response in a reduced basis, 10×10×10 k-mesh for the sum of the electric susceptibility): 22 s on 4 vCPUs (Intel Xeon 6975P-C).", "Our DFT code, r²SCAN DFPT Γ-point phonons with their ground state (3 atoms, 1,024 k-points): 1.9 min on 4 vCPUs (AMD EPYC 7R43).", "pydefect, finite-size charge corrections, 10 runs: 2 to 3 s each on 4 vCPUs (AMD EPYC), summing to 22 s.", "Its runs, timed or not, include those on the perfect crystal, and the semilocal search for the defect's structures."]}}